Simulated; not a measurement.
{"formula": "RbBaRhH6", "space_group": "F-43m", "property": "effective masses", "method": {"name": "r²SCAN without spin–orbit coupling or phonons, as the bare bands' conductivity masses, averaged over each edge's carriers at 300 K", "program": "The DFT code and BoltzTraP2 26.3.1"}, "notes": ["The distance to the next band is the least at one k-point, among the states within 0.1 eV of the edge.", "Spin–orbit coupling splits a degenerate valence top, and in our tests on nine cubic crystals made the holes' density-of-states mass 1.8 times lighter.", "The remaining notes are on the crystal's structure and ground state.", "The gap in r²SCAN is typically 20 to 30% too narrow, by our tests."], "caution": "Some of these results are doubtful; see the notes after them.", "structure": {"cell": {"a": 8.155}, "sites": [["Rb", "4a", 0, 0, 0], ["Ba", "4b", 0.5, 0.5, 0.5], ["Rh", "4c", 0.25, 0.25, 0.25], ["H", "24g", 0.0457, 0.25, 0.25]], "relaxed_in": "r²SCAN", "starting_structure": "a calculated one, made by putting other elements into a structure from the Materials Project or the Crystallography Open Database and relaxing it with the learned potential PET-OMat"}, "values": {"electron_mass_mₑ": 0.84, "electron_density_of_states_mass_mₑ": 1.9, "effective_density_of_conduction_states_at_300_K_per_cm3": 6.4e+19, "conduction_bottom_at": "X", "distance_to_the_next_conduction_band_eV": 1.8, "hole_mass_mₑ": 24, "hole_density_of_states_mass_mₑ": 35, "effective_density_of_valence_states_at_300_K_per_cm3": 5.3e+21, "valence_top_at": "Γ", "distance_to_the_next_valence_band_eV": 0.0}, "ground_state": {"method": "r²SCAN", "program": "dft", "energy_above_hull_meV_per_atom": 0, "magnetic_order": "none"}, "notes_on_the_results": {"notes": ["Three bands meet at the valence top, to within 5 meV.", "HSE06 puts the valence top at X, so the holes' masses may differ from these."], "on_the_method": {"known_error": "We have no test on bands as narrow as its holes', whose masses depend strongly on the functional, and whose real carriers often hop as small polarons."}}, "run_times": {"this_property": ["r²SCAN single point with band energies, 4 runs (9 atoms, 4×4×4 k-mesh): from 4 s (bands at 3 k-points) to 12 s (bands at 104 k-points) on 4 vCPUs, summing to 31 s.", "r²SCAN single point with band energies, 2 runs (9 atoms, 4×4×4 k-mesh, bands at 320 k-points): 6 to 7 s each on 16 vCPUs (AMD EPYC).", "BoltzTraP2, band interpolation and Boltzmann transport (9 atoms, 6 bands, 182 irreducible k-points): 11 s on 4 vCPUs (AMD EPYC).", "Together these used 6.3 vCPU-minutes."]}}